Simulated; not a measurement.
{"formula": "Sr2GeO4", "space_group": "Fddd", "property": "point defect", "of": {"defect": "Sr vacancy"}, "method": {"name": "HSE06 supercell at one k-point, with the atoms held where r²SCAN left them after a search in PBEsol, and corrected for its size", "program": "VASP 6.6.1, with our DFT code for the band gap and the permittivities, and pydefect 0.10.1 for the correction", "known_error": "This sort of defect wasn't checked systematically, but donors' levels deeper than 0.1 eV were 0.3 eV from measured ones on average, and anion vacancies' 0.5 eV; it binds localised holes less deeply than our study in r²SCAN, by up to 2 eV in the widest gaps."}, "notes": ["Charges from +2 to −2 were calculated, in a supercell of 56 atoms whose images lie 10.5 Å apart. There, at one mean-value k-point, away from Γ, VASP relaxed 32 defect structures with PBEsol, and then, with r²SCAN, the best at each charge that the defect held. A relaxation stops, often at its first step in the second functional, once it is predicted to gain under 4 meV more in the first or 8 meV in the second, and that gain is counted. One that runs out of steps may have up to 50 meV left. The size correction (after Kumagai and Oba) uses a static permittivity of 7.5 to 9.4 by axis.", "Only the nearest neighbours are listed, so longer bonds may be left out.", "The remaining notes are on the crystal's structure and ground state.", "The gap in r²SCAN is typically 20 to 30% too narrow, by our tests."], "caution": "Some of these results are doubtful; see the notes after them.", "values": {"host_band_gap_eV": 5.23, "stable_charges": [0, -1, -2], "transition_levels": [{"charges": "0/-1", "above_valence_band_eV": 1.28, "below_conduction_band_eV": 3.96}, {"charges": "-1/-2", "above_valence_band_eV": 1.6, "below_conduction_band_eV": 3.63}]}, "structure": {"origin_choice": 2, "cell": {"a": 6.574, "b": 10.463, "c": 13.05}, "sites": [["Sr", "16f", 0.125, 0.439, 0.125], ["Ge", "8a", 0.125, 0.125, 0.125], ["O", "32h", 0.0327, 0.2689, 0.4441]], "relaxed_in": "r²SCAN", "starting_structure": "a calculated one from the Alexandria database"}, "ground_state": {"method": "r²SCAN", "program": "our DFT code", "energy_above_hull_meV_per_atom": 22, "magnetic_order": "none"}, "notes_on_the_results": {"notes": ["VASP then ran HSE06 on three of the defect's structures and on the perfect cell, with the atoms held. Those are the states that were stable in r²SCAN or might become so, and the hybrid hasn't tested any other charge. The valence-band top is the perfect cell's highest level, moved by r²SCAN's step from its k-point to the true top, and the gap of 5.2 eV is HSE06's by our DFT code.", "As the Fermi level rises through the gap, the defect's charge goes from 0 to −1, then −2. (0/−1) lies 1.28 eV above the valence-band top and 3.96 eV below the conduction-band bottom. (−1/−2) lies 1.60 eV above the valence-band top and 3.63 eV below the conduction-band bottom. No positive state was found to be stable in the gap.", "Counting from the valence-band top, the study from r²SCAN's energies, in the same gap, has (0/−1) unsettled at 0.42 eV; (−1/−2) at 2.27 eV. That study's energy at a charge of −1 isn't plain r²SCAN's, whose self-interaction tends to spread a carrier. The trapped hole's energy is taken from its orbital, as calculated in the same structure without that carrier.", "At a charge of −2, one Sr atom nearby moves 1.9 Å, to lie between two empty sites, and then has 8 O at 2.70 to 2.74 Å. At a charge of −1, with one unpaired electron and 94% of the atoms' spin on two O, one Sr atom nearby moves 1.9 Å, to lie between two empty sites, and then has 8 O at 2.72 Å. At a charge of 0, one O atom nearby moves 1.3 Å, and then has 1 O at 1.51 Å, while 3 other O atoms move 0.8 to 1.0 Å.", "At a charge of 0, HSE06 leaves a force of 0.9 eV/Å, net of any in the perfect cell, on an atom, so that state might gain up to some tenths of an eV by relaxing. With self-interaction taken out, the study in r²SCAN traps a hole 2.27 eV from the valence-band top, at a charge of −1. Methods can differ by half an eV or more on such a carrier, even on one structure.", "At a charge of +2 and 0 at least one starting structure didn't settle, or rearranged the whole cell, and is left out. At a charge of 0 or above, the vacancy's holes can bond the anions around it in many ways. So further starting structures brought those anions together, or moved one towards the empty site. The most promising new structures, if any, were also relaxed in r²SCAN, and count where it finds them clearly lower. A still lower one isn't ruled out.", "HSE06 often makes so wide a gap too narrow, by a few tenths of an eV or, in the widest, by over 2 eV, so levels may lie further from one edge or both than is given, and one just inside the true gap may be missed.", "The remaining notes are on the crystal's structure and ground state.", "The crystal lies 22 meV per atom above another structure of this formula, one from the Materials Project in space group Pna2_1."]}, "run_times": {"this_property": ["Our DFT code, r²SCAN single point (14 atoms, 45 k-points): 10 s on 4 vCPUs (AMD EPYC).", "Our DFT code, HSE06 single point with band energies (14 atoms, 3×3×3 k-mesh, bands at 2 k-points): 27 s on 16 vCPUs (AMD EPYC).", "Our DFT code, r²SCAN single point with band energies (14 atoms, 5×5×5 k-mesh, bands at 4 k-points): 11 s on 4 vCPUs (AMD EPYC).", "Our DFT code, r²SCAN DFPT Γ-point phonons, permittivity and Born charges with their ground state (14 atoms, 45 k-points, further k-points of its own for the field's response): 28 s on 16 vCPUs (AMD EPYC).", "pydefect, finite-size charge corrections, 36 runs: 2 to 4 s each on 4 vCPUs, summing to 89 s.", "Its runs, timed or not, include those on the perfect crystal, and the semilocal search for the defect's structures."]}}